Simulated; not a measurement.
{"formula": "Rb2CePmS4", "space_group": "P2/m", "property": "effective masses", "method": {"name": "r²SCAN+rVV10 without spin–orbit coupling or phonons, as the bare bands' conductivity masses, averaged over each edge's carriers at 300 K", "program": "Our DFT code and BoltzTraP2 26.3.1", "known_error": "We have no test on magnets or on bands as narrow as its holes', whose masses depend strongly on the functional, and whose real carriers often hop as small polarons."}, "notes": ["A carrier's mass is the harmonic mean over directions.", "The distance to the next band is the least at one k-point, among the states within 0.1 eV of the edge.", "A density-of-states mass is that of one band with both spins which would hold as many carriers.", "Real 4f levels, which are left out, can lie within the gap, and then take the place of a band edge.", "The moments are held in their order, which a real crystal may have lost at 300 K. Another order, even of nearly the same energy, can halve or double a heavy mass.", "Values are capped at 50 mₑ. A heavier mass is only rough, and the interpolation's noise can make it far too light.", "Coordinates of k are in the reciprocal axes of the conventional cell.", "The remaining notes are on the crystal's structure and ground state.", "Pm is calculated as trivalent, with its 4f electrons held in the core, so their moment and levels are left out. Its PAW file is pslibrary's, regenerated with an added f projector that was set by agreement with VASP.", "r²SCAN leaves the 4f electron of trivalent Ce at the Fermi level, which can make an insulator a metal. A partly filled 4f shell has several states in r²SCAN, and a calculation can end in one that is up to 0.1 eV per atom above the lowest.", "Beside the open 4f shell of trivalent Ce, Eu or Yb, the gap in r²SCAN+rVV10 usually opens at the 4f levels, and was 4 to 8 times too narrow in our tests on five oxides.", "r²SCAN+rVV10 can choose the wrong magnetic order, or give one to a crystal that really has none."], "caution": "Some of these results are doubtful; see the notes after them.", "structure": {"cell": {"a": 7.276, "b": 4.2, "c": 7.987, "beta": 107.67}, "sites": [["Rb", "1a", 0, 0, 0], ["Rb", "1e", 0.5, 0.5, 0], ["Ce", "1f", 0, 0.5, 0.5], ["Pm", "1g", 0.5, 0, 0.5], ["S", "2m", 0.236, 0, 0.6993], ["S", "2n", 0.2698, 0.5, 0.3012]], "relaxed_in": "r²SCAN+rVV10", "starting_structure": "a calculated one from the Alexandria database"}, "values": {"electron_mass_mₑ": 0.76, "electron_masses_by_direction_mₑ": {"along b": 0.73, "at 14° from a": 0.76, "at 14° from the normal to the ab plane": 0.8}, "electron_density_of_states_mass_mₑ": 0.76, "effective_density_of_conduction_states_at_300_K_per_cm3": 1.7e+19, "conduction_bottom_at": "zone-boundary point k = (0.5, 0.5, −0.5)", "distance_to_the_next_conduction_band_of_its_spin_eV": 0.02, "distance_to_the_conduction_bottom_of_the_other_spin_eV": 0.06, "hole_mass_mₑ": "over 50", "hole_masses_by_direction_mₑ": {"along b": 20, "at 9° from [101]": "over 50", "at 3° from [10−1]": "over 50"}, "hole_density_of_states_mass_mₑ": 14, "effective_density_of_valence_states_at_300_K_per_cm3": 1.4e+21, "valence_top_at": "zone-boundary point k = (0.5, 0.5, −0.5)", "distance_to_the_next_valence_band_of_its_spin_eV": 1.97, "distance_to_the_valence_top_of_the_other_spin_eV": 2.0}, "ground_state": {"method": "r²SCAN+rVV10", "program": "our DFT code", "energy_above_hull_meV_per_atom": 0, "magnetic_order_without_the_4f_moments_of_Pm": "ferromagnetic", "kind_of_order_is_decided_in_this_method": false}, "notes_on_the_results": {"notes": ["Holes, whose edge lies at the zone-boundary point k = (0.5, 0.5, −0.5): 20.0 mₑ along b, 1200 at 9° from [101] and 1300 at 3° from [10−1], with a harmonic mean of 58. Their density-of-states mass, that of one band with both spins which would hold as many carriers as all their valleys do, is 14.5 mₑ. At the edge's own wavevector, the next band of its spin lies 2.30 eV lower. Among the states within 0.1 eV of the edge, that vertical distance falls to about 1.97 eV. The other spin's edge lies about 2.00 eV lower.", "The gap of these bands, 0.69 eV, is well under HSE06's, 2.87, so their edges may be other states than the real ones, or have other shapes.", "The conduction band may be cerium's 4f, which r²SCAN misplaces.", "The remaining notes are on the crystal's structure and ground state.", "The magnetic order is undecided, since the lowest states are too close to rank with confidence.", "The gap depends on the order: in r²SCAN+rVV10 and on the same k-points, another state, with opposed spins and no net moment, has a gap that is 0.06 eV wider."]}, "run_times": {"this_property": ["Our DFT code, r²SCAN+rVV10 single point with band energies, 5 runs (8 atoms, 168 k-points, spin-polarised): from 24 s (bands at 256 k-points) to 46 s (bands at 320 k-points) on 16 vCPUs (Intel Xeon), summing to 2.7 min.", "BoltzTraP2, band interpolation and Boltzmann transport (8 atoms, 8 bands, 557 irreducible k-points): 7 s on 4 vCPUs (Intel Xeon).", "Together these used 43 vCPU-minutes."]}}